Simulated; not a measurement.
{"formula": "Cs4SrHg3F12", "space_group": "Im-3m", "property": "band gap", "method": {"name": "HSE06, without phonons or spin–orbit coupling, but for the values that name the coupling", "program": "dft", "known_error": "In our tests on 150 semiconductors to which it gave 1 to 4 eV, HSE06 missed the measured gap by 0.3 eV on average, and was up to about 1 eV too narrow in ionic ones."}, "notes": ["Whether the gap is direct is left open, since the calculated cell is nearly 4 copies of a smaller one, whose bands it folds together.", "The change that spin–orbit coupling makes to the gap is from HSE06 made self-consistent with it.", "In our tests on 16 gaps under 4 eV, HSE06 with the coupling was 0.2 eV narrower than measured on average, and it can be 1 eV narrower in an ionic crystal."], "structure": {"cell": {"a": 9.258}, "sites": [["Cs", "8c", 0.25, 0.25, 0.25], ["Sr", "2a", 0, 0, 0], ["Hg", "6b", 0, 0.5, 0.5], ["F", "12d", 0.25, 0, 0.5], ["F", "12e", 0.2551, 0, 0]], "relaxed_in": "r²SCAN", "starting_structure": "a calculated one from the Alexandria database"}, "values": {"band_gap_eV": 3.41, "gap_type": null, "least_direct_gap_eV": null, "band_gap_with_spin_orbit_eV": 3.3}, "ground_state": {"method": "r²SCAN", "program": "dft", "energy_above_hull_meV_per_atom": 12, "band_gap_eV": 2.22, "band_gap_with_spin_orbit_eV": 2.11, "magnetic_order": "none"}, "run_times": {"this_property": ["HSE06 single point with band energies (20 atoms, 3×3×3 k-mesh, bands at 2 k-points): 33 s on 16 vCPUs (Intel Xeon).", "HSE06 single point (20 atoms, 2×2×2 k-mesh): 10 s on 16 vCPUs (Intel Xeon).", "HSE06+SOC single point (20 atoms, 2×2×2 k-mesh): 37 s on 16 vCPUs (AMD EPYC).", "Together these used 21 vCPU-minutes."]}}